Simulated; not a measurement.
{"formula": "K3Tl3MgBr8", "space_group": "R-3m", "property": "refractive index and optical absorption", "method": {"name": "r²SCAN+rVV10 by independent particles, moved to HSE06's gap, without excitons, local fields, phonons or spin–orbit coupling", "program": "dft", "known_error": "In our tests on 54 crystals with direct gaps over 1.2 eV, it missed the refractive index measured below the gap by 3% on average, while Abbe numbers were about a quarter too high, and absorption near the edge was often only half the measured."}, "notes": ["If p, d or f levels of Tl form a band edge, spin–orbit coupling mixes them, which can shrink the spread between polarisations.", "The onsets share the error of HSE06's gap. In our tests on ten halides of Tl or Pb, HSE06 without spin–orbit coupling missed the measured gap by 0.3 eV on average, either way.", "In our tests on five halides of Tl or Pb, HSE06's gap with the coupling was 0.4 to 1.0 eV narrower than the measured one.", "Coordinates of k are in the reciprocal axes of the conventional cell.", "The remaining notes are on the crystal's structure and ground state.", "Without spin–orbit coupling, the gap in r²SCAN+rVV10 of a halide of Tl or Pb is typically about 10% too narrow.", "With spin–orbit coupling a gap in r²SCAN+rVV10 is usually too narrow, so it needn't be nearer the real one than the gap without."], "caution": "Some of these results are doubtful; see the notes after them.", "values": {"refractive_index_at_long_wavelengths": 1.82, "electronic_permittivity": 3.32, "refractive_index_at_589_nm": 1.87, "refractive_index_at_589_nm_by_polarisation": {"across c": 1.86, "along c": 1.91}, "birefringence_at_long_wavelengths": 0.048, "birefringence_at_589_nm": 0.056, "abbe_number": 23, "onset_of_direct_absorption_at_1_per_μm_eV": 4.43, "onset_above_band_gap_eV": 0.13, "onset_of_direct_absorption_at_10_per_μm_eV": 4.84, "direct_absorption_at_589_nm_per_μm": 0, "efficiency_of_an_ideal_solar_cell_0.5_μm_thick_by_direct_absorption_percent": 0.0}, "structure": {"cell": {"a": 9.134, "c": 22.757}, "sites": [["K", "9d", 0.5, 0, 0.5], ["Tl", "9e", 0.5, 0, 0], ["Mg", "3b", 0, 0, 0.5], ["Br", "6c", 0, 0, 0.2473], ["Br", "18h", 0.1408, 0.8592, 0.5688]], "relaxed_in": "r²SCAN+rVV10", "starting_structure": "a calculated one from the Alexandria database"}, "ground_state": {"method": "r²SCAN+rVV10", "program": "dft", "energy_above_hull_meV_per_atom": 41, "magnetic_order": "none"}, "notes_on_the_results": {"notes": ["Every transition is moved up by 0.48 eV, which makes the least direct gap 4.30 eV, as in HSE06. That is also its band gap.", "The transition across r²SCAN+rVV10's least direct gap, at the zone-boundary point k = (0, 0, 1.5), is allowed: its Kane energy 2|p|²/m is 1.71 eV, as a mean over polarisations (0.00 across c and 5.1 along c).", "Some polarisation reaches 1 per μm at 4.32 eV, and at 4.73 eV all of them do, a spread of 0.41 eV. By axis, it is first reached at 4.73 eV across c and 4.32 eV along c.", "Up to 11 eV, the mean ε₂, smoothed by 0.1 eV, has peaks of 5.7 at 6.5 eV, 4.1 at 7.4 eV and 3.5 at 9.1 eV.", "Spin–orbit coupling, which is left out, narrows the least direct gap by 0.26 eV, and may move the onsets by as much."]}, "run_times": {"this_property": ["HSE06 single point with band energies (15 atoms, 2×2×2 k-mesh, bands at 2 k-points): 18 s on 16 vCPUs (Intel Xeon).", "r²SCAN+rVV10 single point with independent-particle optics (15 atoms, 3×3×3 k-mesh, 159 bands, k·p interpolation between the k-points): 82 s on 4 vCPUs (Intel Xeon).", "r²SCAN+rVV10 single point with independent-particle optics (15 atoms, 3×3×3 k-mesh, 1 k-point for the optics, 43 empty bands): 59 s on 4 vCPUs (Intel Xeon).", "Together these used 14 vCPU-minutes."]}}